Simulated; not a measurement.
{"formula": "C10H21NO3", "space_group": "P2_1", "property": "band gap", "method": {"name": "HSE06, without phonons or spin–orbit coupling, but for the values that name the coupling", "program": "dft", "known_error": "In our tests on crystals of molecules or rare-gas atoms, HSE06's gap was 2 to 4.6 eV narrower than our G₀W₀'s and 3.8 narrower than one measured band gap, though 0.3 above one edge of absorption."}, "notes": ["Coordinates of k are in the reciprocal axes of the conventional cell."], "structure": {"cell": {"a": 8.648, "b": 7.829, "c": 8.504, "beta": 115.33}, "sites": [["C", "2a", 0.0005, 0, 0.1781], ["C", "2a", 0.0584, 0.5886, 0.6941], ["C", "2a", 0.0841, 0.0501, 0.4891], ["C", "2a", 0.1138, 0.3433, 0.8907], ["C", "2a", 0.1973, 0.9171, 0.4604], ["C", "2a", 0.2356, 0.5101, 0.7349], ["C", "2a", 0.2566, 0.9004, 0.0358], ["C", "2a", 0.2589, 0.8303, 0.203], ["C", "2a", 0.2851, 0.4102, 0.9048], ["C", "2a", 0.4369, 0.7723, 0.3283], ["H", "2a", 0.0066, 0.5816, 0.9283], ["H", "2a", 0.0318, 1.0032, 0.5773], ["H", "2a", 0.0678, 0.726, 0.7154], ["H", "2a", 0.0705, 0.2384, 0.7966], ["H", "2a", 0.1207, 0.2978, 0.0145], ["H", "2a", 0.1286, 0.9386, 0.9432], ["H", "2a", 0.1587, 0.1651, 0.5449], ["H", "2a", 0.148, 0.7873, 0.4501], ["H", "2a", 0.173, 0.721, 0.1773], ["H", "2a", 0.1905, 0.3214, 0.295], ["H", "2a", 0.2243, 0.4232, 0.6299], ["H", "2a", 0.259, 0.5049, 0.3567], ["H", "2a", 0.3008, 0.8008, -0.0251], ["H", "2a", 0.3308, 0.9177, 0.5545], ["H", "2a", 0.3301, 0.6063, 0.7422], ["H", "2a", 0.3423, 0.0098, 0.0635], ["H", "2a", 0.3421, 0.4946, 1.0181], ["H", "2a", 0.3769, 0.3078, 0.9226], ["H", "2a", 0.4537, 0.1359, 0.4531], ["H", "2a", 0.4946, 0.7109, 0.2498], ["H", "2a", 0.5162, 0.8834, 0.3917], ["O", "2a", 0.1538, 0.4406, 0.2926], ["O", "2a", 0.2757, 0.1179, 0.3008], ["O", "2a", 0.4274, 0.6567, 0.4512], ["N", "2a", 0.1895, 0.9655, 0.2852]], "relaxed_in": "r²SCAN+rVV10", "starting_structure": "a measured one from the Crystallography Open Database"}, "values": {"band_gap_eV": 6.64, "gap_type": "indirect", "valence_top_at": "zone-boundary point k = (0, 0, 0.5)", "conduction_bottom_at": "Γ", "least_direct_gap_eV": 6.68, "least_direct_gap_at": "Γ", "band_gap_with_spin_orbit_eV": 6.64}, "ground_state": {"method": "r²SCAN+rVV10", "program": "dft", "energy_above_hull_meV_per_atom": 155, "band_gap_eV": 5.42, "magnetic_order": "none"}, "notes_on_the_results": {"notes": ["Spin–orbit coupling doesn't change the gap in r²SCAN on this structure, and so is taken not to change HSE06's.", "The remaining notes are on the crystal's structure and ground state.", "Its volume ends 8% smaller than in the measured structure from which it began. The calculation leaves out thermal and zero-point expansion."]}, "run_times": {"this_property": ["HSE06 single point with band energies (70 atoms, 12 k-points, bands at 6 k-points): 46 s on 16 vCPUs (Intel Xeon).", "r²SCAN single point, 2 runs (70 atoms): 15 s (3×3×3 k-mesh) and 17 s (72 k-points) on 16 vCPUs.", "r²SCAN single point with band energies, 2 runs (70 atoms, 3×3×3 k-mesh): 10 s (bands at 20 k-points) and 61 s (bands at 74 k-points) on 16 vCPUs.", "r²SCAN+SOC single point with band energies (70 atoms, 3×3×3 k-mesh, with a search for the band edges over many further k-points): 2.6 min on 16 vCPUs (Intel Xeon).", "Together these used 82 vCPU-minutes.", "Of these, the runs added for a study of the band edges with spin–orbit coupling (methods run: r²SCAN, r²SCAN+SOC) used 69 vCPU-minutes.", "A calculation may also rest on runs that weren't added for it."]}}